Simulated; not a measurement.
{"formula": "Sr2CeNpP4", "space_group": "P2/m", "property": "refractive index and optical absorption", "method": {"name": "r²SCAN+rVV10 by independent particles, moved to HSE06's gap, without excitons, local fields, phonons or spin–orbit coupling", "program": "dft", "known_error": "We have no test on magnets, and in our tests on 54 other crystals with direct gaps over 1.2 eV, it missed the refractive index measured below the gap by 3% on average."}, "notes": ["Spin–orbit coupling, which is left out, splits a partly filled f shell, and may change the gap and this spectrum markedly.", "The onsets share the error of HSE06's gap. We have no test on such magnets, and in our tests on four magnetic dioxides of actinides HSE06 missed the measured gap by 0.3 eV on average.", "The remaining notes are on the crystal's structure and ground state.", "r²SCAN leaves the 4f electron of trivalent Ce at the Fermi level, which can make an insulator a metal. A partly filled 4f shell has several states in r²SCAN, and a calculation can end in one that is up to 0.1 eV per atom above the lowest.", "A partly filled 5f shell has several states in r²SCAN, and a calculation can end in one that is up to 0.1 eV per atom above the lowest, with another gap and another ranking of the magnetic orders.", "The ground state's moments on neptunium are the spins alone, without the orbital moments that spin–orbit coupling brings. The real moments on neptunium, and their order, may be quite different, or they may vanish.", "r²SCAN+rVV10 can choose the wrong magnetic order, or give one to a crystal that really has none."], "caution": "The crystal's structure or ground state is in some doubt; see the notes after the results.", "values": {"refractive_index_at_long_wavelengths": 3.64, "electronic_permittivity": 13.2, "refractive_index_at_589_nm": 3.21, "refractive_index_at_589_nm_by_polarisation": {"at 5° from a": 3.23, "along b": 3.29, "nearly perpendicular to the ab plane": 3.15}, "birefringence_at_long_wavelengths": 0.559, "birefringence_at_589_nm": 0.141, "abbe_number": null, "onset_of_direct_absorption_at_1_per_μm_eV": 1.01, "onset_above_band_gap_eV": 0.08, "onset_of_direct_absorption_at_10_per_μm_eV": 1.19, "direct_absorption_at_589_nm_per_μm": 38, "efficiency_of_an_ideal_solar_cell_0.5_μm_thick_by_direct_absorption_percent": 28.5}, "structure": {"cell": {"a": 7.258, "b": 4.181, "c": 7.295, "beta": 109.26}, "sites": [["Sr", "1a", 0, 0, 0], ["Sr", "1e", 0.5, 0.5, 0], ["Ce", "1f", 0, 0.5, 0.5], ["Np", "1g", 0.5, 0, 0.5], ["P", "2m", 0.2422, 0, 0.7169], ["P", "2n", 0.2636, 0.5, 0.2838]], "relaxed_in": "r²SCAN+rVV10", "starting_structure": "a calculated one from the Alexandria database"}, "ground_state": {"method": "r²SCAN+rVV10", "program": "dft", "energy_above_hull_meV_per_atom": 11, "magnetic_order": "antiferromagnetic"}, "notes_on_the_results": {"notes": ["Every transition is moved up by 0.28 eV, which makes the least direct gap 0.93 eV, as in HSE06. That is also its band gap.", "The transition across r²SCAN+rVV10's least direct gap is weak: its Kane energy 2|p|²/m is 0.02 eV, as a mean over polarisations. That is summed over the 3 transitions within about 0.03 eV of the lowest. The first transition at that point whose mean Kane energy is 1 eV or more lies 1.99 eV higher.", "The polarisations' onsets lie close together: their spread, from where one reaches 1 per μm to where all do, is 0.05 eV.", "Up to 8 eV, the mean ε₂, smoothed by 0.1 eV, has peaks of 13 at 1.8 eV and 9.5 at 6.4 eV.", "Light of 589 nm lies above the direct gap, so the index there is the real part of a complex one, which we haven't tested and which can change fast with the wavelength. The mean index doesn't rise from 656 nm to 486, where it is 3.63 and 2.93, so it has no Abbe number.", "Sunlight (AM1.5G) offers 51.9 mA/cm² above the band gap of 0.93 eV, of which a film 500 nm thick on a mirror, with no reflection at its front, absorbs 48.6. With only the radiative loss of a perfect absorber with that gap, a film's efficiency would be 28.5%.", "In a magnet one shift for all transitions is crude, and those within an ion's own shell, which colour many such crystals, are missing. With Np, spin–orbit coupling could lower the edge by anything from almost nothing to about 1.2 eV, and no value from this spectrum is corrected for that. If p, d or f levels of Np form a band edge, spin–orbit coupling mixes them, which can brighten a weak or forbidden transition, though not one that parity forbids. r²SCAN+rVV10 misplaces the f levels of Ce and Np, so the transitions from or to them are unreliable.", "The remaining notes are on the crystal's structure and ground state.", "At its size, the gap in r²SCAN+rVV10 is typically 20 to 40% too narrow, by our tests, and can be under half the real one.", "Its Ce comes out tetravalent, with no moment, which is doubtful in a compound without N, O, F or Cl: in our tests Ce was trivalent in all 30 such compounds that had a gap and a measured structure, though most of their formulas ask for that. So the real crystal, if it exists, may have moments on Ce, and then a narrower gap or none, whatever the method's usual error."]}, "run_times": {"this_property": ["HSE06 single point with band energies, with its SCF unconverged, 2 runs (16 atoms, 24 k-points, bands at 7 k-points, spin-polarised): 88 s to 2.4 min each on 16 vCPUs.", "PBEsol+U single point, 2 runs (16 atoms, 6 k-points, spin-polarised): 43 to 58 s each on 4 vCPUs (Intel Xeon).", "PBEsol+U search for the lowest filling of the orbitals (16 atoms, 6 k-points, spin-polarised, light settings): 80 s on 4 vCPUs (Intel Xeon).", "HSE06 single point with band energies (16 atoms, 24 k-points, bands at 7 k-points, spin-polarised): 43 min on 16 vCPUs (Intel Xeon).", "r²SCAN+rVV10 single point with independent-particle optics, 2 runs (16 atoms, 120 k-points, spin-polarised): 73 s (1 k-point for the optics, 93 empty bands) and 20 min (144 empty bands, k·p interpolation between the k-points) on 16 vCPUs.", "Together these used 18 vCPU-hours."]}}